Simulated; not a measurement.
{"formula": "Sc2MgPt4Al", "space_group": "P4/mmm", "property": "Bader charges", "method": {"name": "r²SCAN, with Bader's analysis of the density", "program": "our DFT code", "known_error": "In our tests on over 100 crystals, our DFT code's and VASP's mean charges of an element differed by 0.01 e in the median, and by about 0.3 e at most, in perchlorates, where our DFT code's match a calculation with all the electrons."}, "notes": ["A Bader charge is not an oxidation state: in a salt it's usually smaller, and in an alloy it also counts how the atoms share the space.", "Our own script averages the atoms' charges, and gives any maximum of the density on a bond between two like atoms of a non-metal or metalloid to those atoms.", "Electrons between the atoms, as in an electride, count as an atom's unless the density has a maximum there.", "The values leave out spin–orbit coupling."], "values": {"mean_charges_e": {"Sc": 1.67, "Mg": 1.61, "Pt": -1.69, "Al": 1.81}, "mean_basin_volumes_Å3": {"Sc": 9.5, "Mg": 5.3, "Pt": 24.7, "Al": 7.0}}, "structure": {"cell": {"a": 4.681, "c": 5.933}, "sites": [["Sc", "1a", 0, 0, 0], ["Sc", "1d", 0.5, 0.5, 0.5], ["Mg", "1b", 0, 0, 0.5], ["Pt", "4i", 0, 0.5, 0.2448], ["Al", "1c", 0.5, 0.5, 0]], "relaxed_in": "r²SCAN", "starting_structure": "a calculated one from the Open Quantum Materials Database"}, "ground_state": {"method": "r²SCAN", "program": "our DFT code", "energy_above_hull_meV_per_atom": 38, "magnetic_order": "none"}, "run_times": {"this_property": ["Our DFT code, r²SCAN single point with Bader charges (8 atoms, 720 k-points): 25 s on 4 vCPUs (AMD EPYC)."]}}